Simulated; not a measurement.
{"material": "amorphous SiO₂/largely crystalline HfO₂ with an oxide layer of 75% La and 25% Ac", "family": "dipole layers between amorphous silica and largely crystalline hafnia", "design": {"dopant": "Ac", "codopant": "La", "share": 75}, "added_cations_1e14_per_cm2": {"Ac": 1.81, "La": 5.44}, "method": "Learned potentials made this structure. NEP89 quenched the two films, and PET-MAD relaxed them, and then, with every mass set to 25 u, melted the middle of the stack at 5000 K, held it at 3200 K for 4.5 ps, cooled it to 1400 K in 9 ps and then to 100 K, and relaxed it. r²SCAN at 500 eV (PAW, Γ point, dipole correction) then relaxed it for up to 12 steps, towards 0.12 eV/Å. Atoms tagged 0 stayed where the potentials put them, and those tagged 2 moved as one body. The undoped stacks' and crystalline oxides' values were calculated beforehand in the DFT code, with the same PAW files. A threshold shift is the vacuum step of a blank, which is the same stack with a layer of HfO₂, less this stack's.", "check_against_measurements": "This method missed its check: for six elements, differences between mean shifts were 0.32 V off, where 0.25 was allowed and predicting no change gives 0.44. That supports a large change's direction, and not its size. The other quantities are unchecked. No measured shift was compared for Ac.", "limits": "There is no silicon channel, gate metal or fixed charge, and the layer was put at the interface by hand. The potentials have no explicit long-range electrostatics. PET-MAD's energies favour large dipoles more than r²SCAN's do, so it probably exaggerates differences between layers. The slab's free faces can set its gap. The melt's height is fixed by an assumed volume for each oxide, which the added thickness mostly repeats.", "note": "This is one small glass. Its step scatters from glass to glass by 0.6 to 1.2 V, depending on the layer, so only the mean of many is a prediction. A state's shares are as the DFT code divides it among the atoms, and another division would give other shares.", "zero_of_the_shifts": "The blank only adds HfO₂ to HfO₂, which should shift nothing, yet its vacuum step lies 0.26 ± 0.05 V from that of the stack with no layer, for an unknown cause. So the zero of these shifts is unsure by about that much, and those from the blank were mostly more negative than the measured ones.", "threshold_shift_of_all_cells_V": {"mean": -0.598, "standard_error": 0.068, "cells": 128, "mean_from_the_stack_with_no_layer": -0.333}, "r2SCAN": {"vacuum_step_hafnia_less_silica_eV": 0.168, "slab_gap_eV": 3.462, "highest_filled_state_shares": {"O": 0.91, "Si": 0.0, "Hf": 0.03, "La": 0.02, "Ac": 0.04}, "lowest_empty_state_shares": {"O": 0.6, "Si": 0.39, "Hf": 0.0, "La": 0.01, "Ac": 0.0}, "threshold_shift_V": -0.964, "largest_force_left_eV_per_angstrom": 0.085, "dopants": {"Ac": {"effective_coordination_number": 5.99, "oxygen_bond_angstrom": 2.542, "share_of_its_oxygens_on_Si": 0.25, "share_of_its_oxygens_on_Hf": 0.83}, "La": {"effective_coordination_number": 5.79, "oxygen_bond_angstrom": 2.462, "share_of_its_oxygens_on_Si": 0.41, "share_of_its_oxygens_on_Hf": 0.67}}, "Si_O_Si_bridges": 39, "oxygens_on_one_Si": 17, "O_O_bonds": 0}, "structure_from_the_learned_potentials": {"cell_angstrom": [10.5, 10.5, 30.0], "elements": "O Si O O Si O O O Si O O O Si Si O O Si O O Si Si Si O O O O O O O Si Si O O Si O Si Si O Si O O O O O O O Si O O Si O Si O Si O Si O O O Si O O O Si O O Si Si O O O O O O Hf O O Hf O Hf O Hf O O Hf O O O O O O Hf O O Hf Hf O O Hf O Hf O O O O O O Hf Hf Hf O Hf O Hf Hf O Hf O O O O Hf O O O Hf Hf O O Hf O O O Hf O O Hf O O O Hf O O O O O La Ac O Ac O O O La La O O O O La O La La O", "tags": "11101001111001111000000001101101110011010000100011111010011010010000101122212222121121212211212111112211211111222112112211221221122212111222122111111111111111111111", "positions_angstrom": [[3.121, 7.145, 12.698], [10.202, 8.847, 14.281], [6.051, 6.268, 9.22], [5.727, 4.44, 7.497], [0.283, 7.251, 18.663], [9.86, 3.636, 6.097], [4.069, 10.345, 7.836], [8.002, 4.706, 14.281], [0.544, 1.738, 12.092], [6.809, 3.9, 9.872], [6.026, 3.548, 15.602], [3.89, 1.062, 5.494], [5.192, 7.603, 6.282], [6.064, 1.041, 11.168], [10.442, 5.845, 12.715], [3.251, 5.695, 9.246], [1.68, 6.139, 9.459], [2.062, 2.992, 5.846], [9.553, 6.292, 6.255], [6.739, 4.906, 8.655], [4.602, 10.347, 6.291], [10.162, 10.208, 6.723], [0.714, 2.523, 8.034], [4.682, 3.587, 5.409], [3.867, 2.398, 7.752], [6.648, 10.411, 16.764], [2.025, 1.194, 12.488], [0.279, 1.008, 5.926], [8.888, 2.299, 9.354], [8.167, 8.332, 9.418], [3.622, 2.554, 6.132], [1.736, 7.514, 10.352], [4.662, 1.19, 12.01], [6.623, 5.042, 15.084], [6.201, 0.14, 6.458], [4.479, 6.776, 9.125], [2.997, 7.942, 11.332], [0.454, 1.386, 10.504], [4.22, 1.172, 8.778], [3.099, 1.065, 9.959], [7.399, 4.626, 5.521], [4.439, 8.884, 5.584], [8.222, 4.952, 7.968], [5.248, 6.187, 5.487], [5.649, 1.186, 9.574], [1.017, 6.368, 7.963], [5.783, 4.693, 5.905], [9.318, 7.638, 8.591], [0.684, 3.344, 12.349], [0.042, 4.669, 11.661], [3.096, 9.527, 11.714], [3.2, 0.627, 11.533], [9.757, 1.242, 12.916], [8.778, 4.847, 6.422], [9.609, 7.444, 14.933], [7.301, 9.563, 6.961], [8.658, 9.953, 6.182], [0.838, 5.016, 10.268], [9.126, 7.144, 18.531], [10.303, 7.266, 7.347], [7.244, 2.134, 11.513], [10.142, 0.188, 8.277], [4.367, 7.405, 7.652], [8.06, 3.102, 10.502], [7.586, 9.566, 8.564], [0.325, 8.695, 6.693], [10.347, 1.604, 9.045], [0.586, 2.57, 6.418], [8.997, 4.193, 11.253], [6.732, 8.081, 6.558], [7.834, 7.793, 10.801], [4.322, 7.8, 10.347], [8.809, 9.452, 22.576], [5.31, 6.729, 22.776], [1.811, 8.203, 24.161], [6.94, 5.308, 20.964], [3.552, 1.807, 24.585], [0.057, 0.366, 23.055], [5.303, 4.199, 22.579], [0.057, 5.615, 23.062], [3.508, 3.065, 19.95], [5.312, 8.202, 24.166], [3.599, 5.419, 20.917], [8.572, 10.005, 18.575], [7.058, 0.365, 23.062], [9.403, 10.028, 15.117], [7.056, 1.804, 24.59], [7.428, 7.981, 20.66], [0.06, 9.498, 24.528], [1.808, 6.728, 22.773], [3.473, 7.655, 15.882], [8.982, 9.367, 20.432], [1.806, 1.479, 22.769], [5.408, 2.027, 17.672], [8.804, 2.951, 24.166], [1.992, 9.532, 20.446], [3.397, 0.426, 20.941], [2.331, 10.298, 18.628], [7.022, 0.855, 18.625], [5.242, 10.402, 19.074], [1.804, 2.951, 24.162], [7.063, 9.498, 24.538], [0.652, 1.779, 16.07], [9.531, 8.916, 12.796], [3.559, 7.059, 24.585], [3.612, 8.288, 20.259], [7.142, 1.23, 14.35], [5.536, 8.96, 20.408], [5.653, 1.275, 15.706], [1.787, 4.543, 20.384], [0.056, 1.804, 24.586], [3.558, 5.616, 23.06], [8.809, 6.729, 22.774], [8.025, 10.301, 13.247], [3.726, 1.306, 18.959], [8.807, 1.482, 22.773], [1.441, 3.38, 17.121], [10.493, 5.102, 21.022], [3.562, 9.501, 24.537], [0.061, 7.056, 24.59], [0.056, 0.129, 20.947], [7.311, 6.407, 19.309], [5.315, 9.449, 22.58], [5.308, 1.478, 22.776], [7.227, 0.101, 20.765], [8.811, 8.202, 24.163], [7.057, 5.614, 23.064], [2.899, 1.952, 17.27], [4.182, 0.142, 15.147], [3.557, 0.365, 23.059], [7.047, 4.247, 24.54], [1.814, 9.45, 22.576], [6.596, 2.704, 19.784], [5.304, 2.953, 24.165], [8.041, 2.273, 17.446], [1.386, 6.092, 19.093], [5.202, 4.069, 20.522], [8.798, 4.201, 22.582], [7.062, 7.055, 24.591], [1.804, 4.2, 22.579], [6.679, 3.789, 17.652], [0.05, 4.247, 24.536], [3.553, 4.25, 24.537], [0.818, 3.327, 19.071], [6.777, 10.193, 11.658], [6.937, 5.639, 16.594], [8.21, 6.723, 12.988], [9.21, 2.664, 15.083], [2.648, 4.94, 16.762], [3.662, 6.757, 18.02], [0.915, 7.832, 17.297], [5.497, 5.073, 18.794], [1.281, 8.862, 14.469], [8.098, 8.593, 16.561], [1.945, 10.403, 16.226], [8.212, 4.656, 18.7], [5.881, 6.144, 14.179], [0.185, 4.414, 15.893], [5.908, 7.746, 18.703], [9.032, 3.397, 20.335], [0.323, 8.298, 19.95], [4.622, 8.286, 14.151], [1.362, 6.324, 15.148], [7.106, 8.763, 14.163]]}, "structure_after_r2SCAN": {"cell_angstrom": [10.5, 10.5, 30.0], "elements": "O Si O O Si O O O Si O O O Si Si O O Si O O Si Si Si O O O O O O O Si Si O O Si O Si Si O Si O O O O O O O Si O O Si O Si O Si O Si O O O Si O O O Si O O Si Si O O O O O O Hf O O Hf O Hf O Hf O O Hf O O O O O O Hf O O Hf Hf O O Hf O Hf O O O O O O Hf Hf Hf O Hf O Hf Hf O Hf O O O O Hf O O O Hf Hf O O Hf O O O Hf O O Hf O O O Hf O O O O O La Ac O Ac O O O La La O O O O La O La La O", "tags": "11101001111001111000000001101101110011010000100011111010011010010000101122212222121121212211212111112211211111222112112211221221122212111222122111111111111111111111", "positions_angstrom": [[3.147, 7.115, 12.69], [10.401, 8.962, 14.154], [6.048, 6.27, 9.194], [5.727, 4.44, 7.497], [0.696, 7.361, 18.474], [9.86, 3.636, 6.097], [4.069, 10.345, 7.836], [8.241, 4.741, 14.156], [0.645, 1.757, 12.031], [6.838, 3.918, 9.876], [6.275, 3.622, 15.485], [3.89, 1.062, 5.494], [5.192, 7.603, 6.282], [6.132, 1.028, 11.111], [10.607, 5.89, 12.584], [3.271, 5.679, 9.211], [1.707, 6.12, 9.435], [2.062, 2.992, 5.846], [9.553, 6.292, 6.255], [6.739, 4.906, 8.655], [4.602, 10.347, 6.291], [10.162, 10.208, 6.723], [0.714, 2.523, 8.034], [4.682, 3.587, 5.409], [3.867, 2.398, 7.752], [6.931, 10.55, 16.648], [2.108, 1.205, 12.465], [0.279, 1.008, 5.926], [8.893, 2.288, 9.352], [8.178, 8.344, 9.428], [3.622, 2.554, 6.132], [1.752, 7.488, 10.335], [4.74, 1.12, 11.971], [6.854, 5.094, 14.93], [6.201, 0.14, 6.458], [4.479, 6.776, 9.125], [2.994, 7.918, 11.334], [0.53, 1.38, 10.457], [4.22, 1.172, 8.778], [3.123, 1.06, 9.958], [7.399, 4.626, 5.521], [4.439, 8.884, 5.584], [8.222, 4.952, 7.968], [5.248, 6.187, 5.487], [5.673, 1.204, 9.528], [1.017, 6.368, 7.963], [5.783, 4.693, 5.905], [9.318, 7.638, 8.591], [0.792, 3.358, 12.284], [0.125, 4.664, 11.596], [3.12, 9.507, 11.679], [3.262, 0.6, 11.521], [9.834, 1.287, 12.806], [8.778, 4.847, 6.422], [9.858, 7.551, 14.828], [7.301, 9.563, 6.961], [8.658, 9.953, 6.182], [0.882, 4.956, 10.176], [9.54, 7.247, 18.383], [10.303, 7.266, 7.347], [7.262, 2.154, 11.49], [10.142, 0.188, 8.277], [4.367, 7.405, 7.652], [8.093, 3.124, 10.504], [7.586, 9.566, 8.564], [0.325, 8.695, 6.693], [10.347, 1.604, 9.045], [0.586, 2.57, 6.418], [9.072, 4.199, 11.21], [6.732, 8.081, 6.558], [7.835, 7.754, 10.785], [4.328, 7.781, 10.355], [9.261, 9.536, 22.386], [5.761, 6.813, 22.585], [2.262, 8.287, 23.97], [7.388, 5.392, 20.788], [4.003, 1.891, 24.394], [0.508, 0.451, 22.864], [5.754, 4.284, 22.388], [0.508, 5.7, 22.871], [3.938, 3.156, 19.783], [5.763, 8.286, 23.975], [4.037, 5.514, 20.728], [8.95, 10.099, 18.397], [7.509, 0.449, 22.872], [9.576, 10.131, 14.981], [7.507, 1.889, 24.4], [7.842, 8.079, 20.51], [0.511, 9.582, 24.338], [2.259, 6.812, 22.583], [3.765, 7.834, 15.687], [9.404, 9.457, 20.244], [2.258, 1.563, 22.578], [5.798, 2.171, 17.587], [9.255, 3.036, 23.975], [2.415, 9.632, 20.261], [3.815, 0.517, 20.764], [2.711, 10.425, 18.458], [7.419, 0.975, 18.488], [5.638, 10.546, 18.96], [2.256, 3.035, 23.972], [7.514, 9.582, 24.348], [1.034, 1.833, 15.909], [9.697, 9.004, 12.675], [4.011, 7.143, 24.394], [4.046, 8.385, 20.049], [7.311, 1.305, 14.244], [5.952, 9.065, 20.229], [5.86, 1.381, 15.611], [2.234, 4.651, 20.171], [0.508, 1.888, 24.396], [4.009, 5.7, 22.869], [9.26, 6.813, 22.584], [8.174, 10.374, 13.168], [4.112, 1.416, 18.777], [9.258, 1.566, 22.582], [1.886, 3.455, 16.875], [10.949, 5.192, 20.828], [4.013, 9.585, 24.346], [0.512, 7.14, 24.399], [0.483, 0.221, 20.756], [7.728, 6.514, 19.156], [5.766, 9.534, 22.389], [5.759, 1.562, 22.586], [7.673, 0.206, 20.596], [9.262, 8.286, 23.972], [7.508, 5.698, 22.873], [3.379, 2.02, 17.0], [4.484, 0.165, 14.971], [4.008, 0.449, 22.868], [7.499, 4.331, 24.349], [2.265, 9.534, 22.385], [7.038, 2.823, 19.643], [5.755, 3.037, 23.974], [8.428, 2.392, 17.329], [1.809, 6.204, 18.886], [5.635, 4.16, 20.358], [9.25, 4.286, 22.391], [7.513, 7.139, 24.4], [2.256, 4.284, 22.389], [7.046, 3.904, 17.498], [0.501, 4.331, 24.345], [4.004, 4.334, 24.346], [1.288, 3.433, 18.841], [6.902, 10.198, 11.553], [7.181, 5.759, 16.408], [8.428, 6.788, 12.952], [9.519, 2.7, 15.01], [3.072, 5.033, 16.527], [4.103, 6.858, 17.82], [1.291, 7.952, 17.1], [5.919, 5.2, 18.656], [1.481, 9.01, 14.28], [8.298, 8.673, 16.46], [2.298, 10.422, 16.066], [8.616, 4.786, 18.482], [6.102, 6.173, 13.999], [0.585, 4.484, 15.709], [6.383, 7.9, 18.476], [9.479, 3.516, 20.103], [0.755, 8.396, 19.765], [4.882, 8.373, 13.935], [1.678, 6.443, 14.976], [7.29, 8.812, 14.085]]}, "run_times": ["melt and quench of 2 cells with the learned potential PET-MAD, 64 runs (164 atoms): 1,995 to 6,386 s each on 4 vCPUs (AMD EPYC, Intel Xeon).", "r²SCAN relaxation, 128 runs (164 atoms): 280 to 3,078 s each on 16 vCPUs (AMD EPYC, Intel Xeon).", "HSE06 single point, 4 runs (164 atoms): 790 to 1,304 s each on 16 vCPUs (AMD EPYC, Intel Xeon)."]}